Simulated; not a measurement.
{"title": "HCl breaking the last Si–O back bond of (*O)SiF₂(CH₃), on α-cristobalite SiO₂(101) with 4.9 single silanols per nm²", "sort": "cleavage of the last back bond", "process": "chemical etching, by neutral molecules or atoms in a vacuum, with no ions, light or solvent", "equation": "(*O)SiF₂(CH₃) + HCl(g) → *OH + SiClF₂(CH₃)(g)", "notation": "A star marks an atom that is bound to the rest of the solid, a dot a dangling bond, and (g) one molecule or atom in the gas.", "surface": "α-cristobalite SiO₂(101) with 4.9 single silanols per nm². In place of one OH, a further Si atom with CH₃, F and F was bound to the surface through O.", "molecules": ["HCl, hydrogen chloride"], "series": [{"series": "A molecule breaks one of a surface atom's bonds (the proton's relay: none; the surface: α-cristobalite SiO₂(101) with 4.9 single silanols per nm²; the site: 1; the bond: to *O (a back bond); the atom's end groups: F₂(CH₃); the atom's bonds to the solid: 1; the added atom: Si through O)", "what_changes": "the etchant", "here": "HCl"}, {"series": "A molecule breaks one of a surface atom's bonds (the etchant: HCl; the proton's relay: none; the surface: α-cristobalite SiO₂(101) with 4.9 single silanols per nm²; the site: 1; the bond: to *O (a back bond); the atom's bonds to the solid: 1; the added atom: Si through O)", "what_changes": "the atom's end groups", "here": "F₂(CH₃)"}], "method": {"slab": "The slab was cut from the bulk crystal, with two sheets of tetrahedra. Its lowest layers are held at the bulk's places, and their cut bonds are capped with H. Its top was annealed with the learned potential PET-MAD-S 1.6, and r²SCAN+rVV10 then chose among several forms. For this record DFT relaxed all but the 40 held atoms of the slab's 118 (Si₃₃CH₁₈O₆₄F₂), in a periodic cell of 12.86 by 12.86 Å at 99° (1.63 nm²) that is 25 Å high. The cell's sides and the held atoms' places were set beforehand, with our DFT code, another plane-wave PAW code.", "dft": "Plane-wave PAW DFT in VASP 6.6.1, with a cutoff of 500 eV, the Γ point alone, Gaussian smearing of 0.01 eV and a dipole correction. Each gas is one molecule in a box, at the same cutoff. The PAW datasets are VASP's C_GW_new, Cl_h, F_GW_new, H_GW, O_GW_new and Si, whose projectors are applied in real space on slabs. Structures were converged on r²SCAN+rVV10's own forces, to 0.03 eV/Å unless a doubt says otherwise, by our optimiser, in which a learned potential only chooses the next point. Each energy is then a single point from a fresh start, with its total moment held at a whole number. Where a closed shell on a slab had orbitals that polarise easily, or a narrow gap, a start with opposed moments was tried too, and a triplet if that won, if the gap was narrow or, in r²SCAN+rVV10, if one atom had filled and empty levels close together. A molecule with a small gap was tried at other total moments. Other methods began from r²SCAN+rVV10's moments, and on a slab kept an open shell's total. The lowest state is given, and that search can miss a lower one. The values in HSE06-D3(BJ), rev-vdW-DF2 and RPBE are such single points on r²SCAN+rVV10's structures, and not those methods' own minima or saddles. RPBE has no dispersion term, so can put a state that dispersion binds, as it does a large adsorbed molecule, far too high. Short launches in RPBE start each run, seed its spins, and print the charges of r²SCAN+rVV10's orbitals, which they then hold still. Their energies and forces, of which VASP can warn, aren't used. HSE06's exact exchange is on VASP's coarser grid (PRECFOCK = Fast), which by an estimate puts about 1% of such cases off by 0.02 to 0.05 eV, or over 10% of a small value.", "search": "Paths were searched with the potential PET-MAD (PET-MAD-S 1.6, learned from r²SCAN without spin), with D3(BJ) added. From 1 choice of reacting atoms it relaxed 179 poses with the bonds half made, tried to climb from 26 of them to saddles, and drove the bonds from 16 other starts, and found 16 paths, repeats included. 4 of the lowest paths were then tried in DFT. The record gives one that runs downhill from the gas if there is one, and otherwise the lowest, preferring those without side reactions. Each saddle has a negative curvature in DFT, and was followed down on both sides. A lower path, or another reaction altogether, may exist. Any barrier between the gas and the path's start wasn't searched for in DFT. Beside those counts, a second search from 40 new starts, with another learned potential, offered DFT one further path. The lowest product was also sought by a second search, from new starts. Adsorbed forms were then sought again, by 268 relaxations on PET-MAD, this time also keeping those in which a proton passes to a base. DFT relaxed 1 of the new forms, which gave the adsorbed complex. That further search for adsorbed forms also began on O atoms within 5.8 Å of the reacting atom, as it did in only a few like steps.", "clusters": "A value “on a cluster” is the slab's in HSE06-D3(BJ), plus the named method's less HSE06-D3(BJ)'s on CH7ClF2OSi2, which is cut from each structure around the reacting atoms, with H on its 3 cut bonds. A gas is its own cluster. Those runs are PySCF's, all-electron and scalar-relativistic (X2C), with density fitting and no counterpoise correction. The functionals are in x2c-TZVPPall with added diffuse functions, and the VV10 and rVV10 terms are evaluated on densities that were converged without them. CCSD(T) is on restricted Hartree–Fock orbitals in x2c-TZVPPall, with a frozen core, and without the empty natural orbitals that MP2 and HSE06 hardly fill. MP2 adds those orbitals and the step to x2c-QZVPPall with diffuse functions, without extrapolating. Whatever the cluster leaves out, such as most of a molecule's binding by dispersion, stays the hybrid's. As a test of the cut, the change from r²SCAN+rVV10 to HSE06-D3(BJ) in the barrier differs by 0.01 eV between cluster and slab, or 1% of that value. In six steps of deposition, ωB97M-V's values on a cluster lay a mean 0.07 eV (6%) from its values on the whole slab in our DFT code, mostly binding more, and 0.19 eV (25%) for one adsorption.", "zero_point_terms": "They are harmonic, from the vibrations of 11 atoms at and around the reacting bonds, with all the others held. DFT's are from central differences of 0.03 Å, which soften the turning of an X–H, so that a free H₂'s or HF's reads up to about 200i cm⁻¹. "}, "known_errors": ["Where 17 saddles from the same search were set against experiments, mostly for small molecules on silicon and metals, r²SCAN+rVV10's energy from the gas was off by 0.38 eV on average (70% of their mean size), and too low in 16. Against seven measured activation energies of eliminations from silanes, halodisilanes and germanes in the gas, r²SCAN+rVV10 with zero-point terms was off by 0.18 eV on average (8%), and missed our mark on the changes between like reactions (0.28 eV off, or about 100% of their mean size). On those molecules ωB97M-V (7%) and CCSD(T) (5%) met our marks. The highest step of one atom's removal didn't predict the measured activation energies of eight whole etches of Si and SiO₂, and missed our mark. Three of those, all by halogens or their atoms, had a stage for which no path to a stable product was found, and the other five were off by 0.8 eV on average (about 80%). These checks, and any counts of repeated searches, are from calculations in our DFT code, another code. The quickest 26 of 28 steps that were searched afresh in both codes had the same sort of outcome, though in one a search found only a part of the path. Their r²SCAN+rVV10 barriers and other energies differed by a mean 0.018 eV (under 2%), and by at most 0.05 eV but for two reaction energies (0.13 and 0.28 eV), whose searches probably found different products. The other 2 weren't compared.", "In a random 44 steps with a whole barrier, a harder search from another seed moved that by a mean 0.04 eV (3%), and lowered no highest saddle by over 0.05 eV, but in two it found only a barrier 0.3 or 0.5 eV (5 or 48%) higher. Of eight with a partial or stray path, it lowered one by 1.05 eV (75% of those barriers' mean). Of 11 with no barrier, it gave a saddle in one. ", "Energies are electronic ones, extrapolated to no smearing, with no zero-point, thermal or entropy terms and no spin–orbit coupling. They hold for this slab and coverage, and the slab's size wasn't varied for this case.", "A lower adsorbed form may still lie nearby. "], "reacting_bonds": {"mechanism_searched": "The reacting Si atom gains Cl, and the O atom from which it parts gains H.", "site_and_mechanism": "directly", "bonds_to_form": ["Si112–Cl119", "O111–H120"], "bonds_to_break": ["Cl119–H120", "Si112–O111"]}, "outcome": "Two saddles were found on the path.", "values": [{"quantity": "barrier", "definition": "The energy of saddle 2 less that of the adsorbed complex. It's the path's largest rise from a minimum to a later saddle. The path itself starts 0.35 eV above the latter, and no barrier between those two was calculated. Each method takes its own largest such value, among the sound states that it calculated, so in RPBE it's from the adsorbed complex to saddle 1.", "eV": {"r²SCAN+rVV10": 1.37, "CCSD(T) on a cluster": 1.55, "HSE06-D3(BJ)": 1.39, "rev-vdW-DF2": 1.3, "RPBE": 1.34, "ωB97M-V on a cluster": 1.41}, "agreement": "The slab's 3 methods with dispersion span 0.09 eV, or 7% of r²SCAN+rVV10's value.", "zero_point_term_to_add_eV": {"r²SCAN+rVV10": 0.07}}, {"quantity": "saddle's energy from the gas", "definition": "The energy of saddle 2 less that of the reactants apart. It's negative where the saddle lies below the gas's level. Each method takes its own largest such value, among the sound states that it calculated, so in RPBE it's from the reactants apart to saddle 1.", "eV": {"r²SCAN+rVV10": 0.85, "CCSD(T) on a cluster": 1.08, "HSE06-D3(BJ)": 0.9, "rev-vdW-DF2": 0.84, "RPBE": 1.33, "ωB97M-V on a cluster": 0.93}, "agreement": "The slab's 3 methods with dispersion agree on the sign, and span 0.06 eV, or 7% of r²SCAN+rVV10's value. RPBE, without dispersion, has the same sign as r²SCAN+rVV10.", "zero_point_term_to_add_eV": {"r²SCAN+rVV10": 0.13}}, {"quantity": "reverse barrier", "definition": "The energy of saddle 2 less that of the path's end. It's the largest such rise on the way back from the path's end. Each method takes its own largest such value, among the sound states that it calculated, so in RPBE it's from the path's end to saddle 1.", "eV": {"r²SCAN+rVV10": 0.76, "CCSD(T) on a cluster": 0.82, "HSE06-D3(BJ)": 0.76, "rev-vdW-DF2": 0.74, "RPBE": 1.1, "ωB97M-V on a cluster": 0.75}, "agreement": "The slab's 3 methods with dispersion span 0.02 eV, or 3% of r²SCAN+rVV10's value.", "zero_point_term_to_add_eV": {"r²SCAN+rVV10": 0.02}}, {"quantity": "largest rise", "definition": "Each method's own largest rise from one state to a later one, between the reactants and the products, among the states that it calculated. In r²SCAN+rVV10 it's from the adsorbed complex to saddle 2.", "eV": {"r²SCAN+rVV10": 1.37, "CCSD(T) on a cluster": 1.55, "HSE06-D3(BJ)": 1.39, "rev-vdW-DF2": 1.3, "RPBE": 1.34, "ωB97M-V on a cluster": 1.41}, "agreement": "The slab's 3 methods with dispersion span 0.09 eV, or 7% of r²SCAN+rVV10's value.", "zero_point_term_to_add_eV": {"r²SCAN+rVV10": 0.07}}, {"quantity": "adsorption energy", "definition": "The energy of the adsorbed complex less that of the reactants apart. It's negative where the gas binds, before it reacts. Only places near the reacting sites were searched.", "eV": {"r²SCAN+rVV10": -0.51, "CCSD(T) on a cluster": -0.48, "HSE06-D3(BJ)": -0.49, "rev-vdW-DF2": -0.46, "RPBE": 0.0, "ωB97M-V on a cluster": -0.48}, "agreement": "The slab's 3 methods with dispersion agree on the sign, and span 0.05 eV, or 10% of r²SCAN+rVV10's value.", "zero_point_term_to_add_eV": {"r²SCAN+rVV10": 0.06}}, {"quantity": "reaction energy", "definition": "The energy of the products apart less that of the reactants apart. It's negative where the step releases energy. The surface after was relaxed from this path's end, and may not be in its lowest form.", "eV": {"r²SCAN+rVV10": 0.47, "CCSD(T) on a cluster": 0.62, "HSE06-D3(BJ)": 0.52, "rev-vdW-DF2": 0.42, "RPBE": 0.15, "ωB97M-V on a cluster": 0.56}, "agreement": "The slab's 3 methods with dispersion agree on the sign, and span 0.10 eV, or 21% of r²SCAN+rVV10's value. RPBE, without dispersion, has the same sign as r²SCAN+rVV10.", "zero_point_term_to_add_eV": {"r²SCAN+rVV10": 0.1}}, {"quantity": "reaction energy before anything leaves", "definition": "The energy of the path's end less that of the reactants apart.", "eV": {"r²SCAN+rVV10": 0.1, "CCSD(T) on a cluster": 0.25, "HSE06-D3(BJ)": 0.14, "rev-vdW-DF2": 0.1, "RPBE": 0.23, "ωB97M-V on a cluster": 0.18}, "agreement": "The slab's 3 methods with dispersion agree on the sign, and span 0.04 eV. RPBE, without dispersion, has the same sign as r²SCAN+rVV10.", "zero_point_term_to_add_eV": {"r²SCAN+rVV10": 0.1}}, {"quantity": "desorption energy of what leaves", "definition": "The energy of the products apart less that of the path's end. It includes the surface's relaxation afterwards, and no barrier to it was searched for.", "eV": {"r²SCAN+rVV10": 0.38, "CCSD(T) on a cluster": 0.37, "HSE06-D3(BJ)": 0.38, "rev-vdW-DF2": 0.32, "RPBE": -0.08, "ωB97M-V on a cluster": 0.39}, "agreement": "The slab's 3 methods with dispersion agree on the sign, and span 0.06 eV, or 16% of r²SCAN+rVV10's value. RPBE, without dispersion, has the opposite sign to r²SCAN+rVV10.", "zero_point_term_to_add_eV": {"r²SCAN+rVV10": -0.01}}], "rate_constants": {"about": "log₁₀ of rates in s⁻¹ over one saddle at one site, by harmonic transition-state theory. Each takes its method's energies, and r²SCAN+rVV10's quantum vibrations of the atoms that the zero-point terms cover, with those under 50 cm⁻¹ raised to that. The spread is that of the methods with dispersion. It isn't the whole error, since tunnelling, other paths, anharmonic motion and the other atoms' entropy are left out. None is given where a barrier is too low for the theory, or from a molecule that the method binds by under 3kT. They haven't been checked against measurements, and aren't rates of growth or etching.", "tables": [{"of": "From the gas over saddle 2. It's for a free site and an ideal gas at 1 Torr, and holds while adsorbed molecules mostly desorb again. None is given where they would mostly fill the site. In RPBE another of the path's rises is larger, so there the step can be slower than this.", "rates": [{"celsius": 25, "log10_per_second": {"r²SCAN+rVV10": -14.5, "CCSD(T) on a cluster": -18.2, "HSE06-D3(BJ)": -15.2, "rev-vdW-DF2": -14.2, "RPBE": -21.3, "ωB97M-V on a cluster": -15.7}, "spread_in_decades": 4.0}, {"celsius": 250, "log10_per_second": {"r²SCAN+rVV10": -7.5, "CCSD(T) on a cluster": -9.6, "HSE06-D3(BJ)": -7.9, "rev-vdW-DF2": -7.3, "RPBE": -11.4, "ωB97M-V on a cluster": -8.2}, "spread_in_decades": 2.3}, {"celsius": 600, "log10_per_second": {"r²SCAN+rVV10": -3.7, "CCSD(T) on a cluster": -5.0, "HSE06-D3(BJ)": -3.9, "rev-vdW-DF2": -3.6, "RPBE": -6.0, "ωB97M-V on a cluster": -4.1}, "spread_in_decades": 1.4}]}, {"of": "From the adsorbed complex over saddle 2. The molecule can desorb instead, so this doesn't rank gases by how readily they react.", "rates": [{"celsius": 25, "log10_per_second": {"r²SCAN+rVV10": -12.2, "CCSD(T) on a cluster": -15.4, "HSE06-D3(BJ)": -12.6, "rev-vdW-DF2": -11.0, "RPBE": null, "ωB97M-V on a cluster": -13.0}, "spread_in_decades": 4.4}, {"celsius": 250, "log10_per_second": {"r²SCAN+rVV10": -1.8, "CCSD(T) on a cluster": -3.6, "HSE06-D3(BJ)": -2.0, "rev-vdW-DF2": -1.2, "RPBE": null, "ωB97M-V on a cluster": -2.3}, "spread_in_decades": 2.4}, {"celsius": 600, "log10_per_second": {"r²SCAN+rVV10": 3.7, "CCSD(T) on a cluster": 2.6, "HSE06-D3(BJ)": 3.5, "rev-vdW-DF2": 4.1, "RPBE": null, "ωB97M-V on a cluster": 3.4}, "spread_in_decades": 1.5}]}, {"of": "Backwards from the path's end over saddle 2. The molecule can desorb instead, so this doesn't rank gases by how readily they react.", "rates": [{"celsius": 25, "log10_per_second": {"r²SCAN+rVV10": -1.8, "CCSD(T) on a cluster": -3.0, "HSE06-D3(BJ)": -1.9, "rev-vdW-DF2": -1.5, "RPBE": null, "ωB97M-V on a cluster": -1.8}, "spread_in_decades": 1.5}, {"celsius": 250, "log10_per_second": {"r²SCAN+rVV10": 3.6, "CCSD(T) on a cluster": 3.0, "HSE06-D3(BJ)": 3.6, "rev-vdW-DF2": 3.8, "RPBE": null, "ωB97M-V on a cluster": 3.7}, "spread_in_decades": 0.8}, {"celsius": 600, "log10_per_second": {"r²SCAN+rVV10": 6.5, "CCSD(T) on a cluster": 6.1, "HSE06-D3(BJ)": 6.5, "rev-vdW-DF2": 6.6, "RPBE": null, "ωB97M-V on a cluster": 6.5}, "spread_in_decades": 0.5}]}]}, "notes": ["A separate search over sites and conformers found no product of this equation alone that lies more than 0.05 eV below this path's."], "states": {"about": "All of these are r²SCAN+rVV10's, unless a key names another method. An atom's number is its place in the cell, and a bonded neighbour is any atom within about 1.3 times the sum of the covalent radii, which at a saddle can be a mere contact. Energies count from the surface before the step, with any arriving gas far away. An imaginary wavenumber is from DFT's curvature along a direction that the optimiser's model gave, so its size is roughly a lower limit. Stiff vibrations are the harmonic ones above 1300 cm⁻¹, of the atoms around the reacting bonds alone. A slab's gap and edges are those of the whole thin slab at its k-points, surface states and underside included, so they aren't the material's own. Where a molecule has no bound empty level, its LUMO is a state of its box. The dipole is the whole cell's, and is positive where its positive end is on top. Bader's charges are from VASP's smooth valence density, in basins that critic2 found, and in tests lay up to 0.23 e from those of our DFT code (about 6% of Si's, and 10% of H's). ", "in_order": [{"state": "the surface before the step", "is": "a minimum", "lengths_Å": {"Si112–O111": 1.6}, "stiff_vibrations_per_cm": [1440, 1450, 3041, 3125, 3133], "bonded_neighbours_Å": {"O111": "Si112 1.60, Si81 1.61", "Si112": "F117 1.58, F118 1.60, O111 1.60, C113 1.82"}, "bader_charges_e": {"O111": -1.63, "Si112": 3.14}, "gap_eV": {"r²SCAN+rVV10": 6.71, "HSE06-D3(BJ)": 7.76}, "band_edges_from_the_vacuum_eV": {"r²SCAN+rVV10": {"highest_filled": -8.14, "lowest_empty": -1.44}, "HSE06-D3(BJ)": {"highest_filled": -9.04, "lowest_empty": -1.28}}, "dipole_e_Å": 0.04, "angles_deg": {"Si112–O111–Si81": 162}}, {"state": "the arriving gas", "is": "a molecule of HCl", "lengths_Å": {"Cl119–H120": 1.28}, "stiff_vibrations_per_cm": [2979], "bonded_neighbours_Å": {"Cl119": "H120 1.28", "H120": "Cl119 1.28"}, "bader_charges_e": {"Cl119": -0.3, "H120": 0.3}, "homo_lumo_gap_eV": {"r²SCAN+rVV10": 7.79, "HSE06-D3(BJ)": 8.3}}, {"state": "the adsorbed complex", "is": "a minimum off the path, the lowest that was found with the gas whole, which may lie at another site", "energy_eV": -0.51, "lengths_Å": {"Cl119–H120": 1.32, "H120–O97": 1.75, "Cl119–H102": 2.27}, "stiff_vibrations_per_cm": [1434, 1438, 2454, 3034, 3118, 3123], "bonded_neighbours_Å": {"O97": "H101 0.97, Si73 1.63", "H102": "O98 0.97", "Cl119": "H120 1.32", "H120": "Cl119 1.32"}, "bader_charges_e": {"O97": -1.49, "H102": 0.66, "Cl119": -0.4, "H120": 0.4, "sum over the atoms from the gas": 0.0}, "gap_eV": {"r²SCAN+rVV10": 6.59, "HSE06-D3(BJ)": 7.49}, "dipole_e_Å": -0.28}, {"state": "the path's start", "is": "a minimum", "energy_eV": -0.16, "lengths_Å": {"Si112–Cl119": 3.56, "O111–H120": 2.36, "Cl119–H120": 1.28, "Si112–O111": 1.62}}, {"state": "saddle 1", "is": "a saddle", "energy_eV": 0.79, "lengths_Å": {"Si112–Cl119": 2.44, "O111–H120": 1.05, "Cl119–H120": 1.81, "Si112–O111": 1.78}, "angles_deg": {"H120–Cl119–Si112": 58, "O111–Si112–Cl119": 75, "Cl119–H120–O111": 131, "Si112–O111–H120": 96}, "stiff_vibrations_per_cm": [1434, 1441, 2459, 3033, 3116, 3142], "bonded_neighbours_Å": {"O111": "H120 1.05, Si81 1.69, Si112 1.78", "Si112": "F117 1.58, F118 1.67, O111 1.78, C113 1.83, Cl119 2.44", "Cl119": "Si112 2.44", "H120": "O111 1.05"}, "bader_charges_e": {"O111": -1.55, "Si112": 3.06, "Cl119": -0.7, "H120": 0.65}, "gap_eV": {"r²SCAN+rVV10": 5.94, "HSE06-D3(BJ)": 6.81}, "dipole_e_Å": -0.4}, {"state": "intermediate 1", "is": "a minimum", "energy_eV": 0.79, "lengths_Å": {"Si112–Cl119": 2.32, "O111–H120": 1.01, "Cl119–H120": 1.96, "Si112–O111": 1.82}}, {"state": "saddle 2", "is": "a saddle", "energy_eV": 0.85, "lengths_Å": {"Si112–Cl119": 2.18, "O111–H120": 0.98, "Cl119–H120": 2.11, "Si112–O111": 1.98}, "angles_deg": {"H120–Cl119–Si112": 66, "O111–Si112–Cl119": 79, "Cl119–H120–O111": 113, "Si112–O111–H120": 100}, "stiff_vibrations_per_cm": [1438, 1446, 3035, 3119, 3132, 3415], "bonded_neighbours_Å": {"O111": "H120 0.98, Si81 1.68, Si112 1.98", "Si112": "F117 1.60, F118 1.67, C113 1.84, O111 1.98, Cl119 2.18", "Cl119": "Si112 2.18", "H120": "O111 0.98"}, "bader_charges_e": {"O111": -1.5, "Si112": 3.06, "Cl119": -0.74, "H120": 0.67}, "gap_eV": {"r²SCAN+rVV10": 6.15, "HSE06-D3(BJ)": 7.03}, "dipole_e_Å": -0.49}, {"state": "the path's end", "is": "a minimum", "energy_eV": 0.1, "lengths_Å": {"Si112–Cl119": 2.02, "O111–H120": 0.97, "Cl119–H120": 4.05, "Si112–O111": 3.28}, "stiff_vibrations_per_cm": [1433, 1438, 3039, 3122, 3140, 3711], "bonded_neighbours_Å": {"O111": "H120 0.97, Si81 1.63", "Si112": "F117 1.58, F118 1.60, C113 1.82, Cl119 2.02", "Cl119": "Si112 2.02", "H120": "O111 0.97"}, "bader_charges_e": {"O111": -1.49, "Si112": 3.06, "Cl119": -0.74, "H120": 0.68}, "gap_eV": {"r²SCAN+rVV10": 6.66, "HSE06-D3(BJ)": 7.72}, "dipole_e_Å": 0.07}, {"state": "the surface after the step", "is": "a minimum", "lengths_Å": {"O111–H120": 0.97}, "stiff_vibrations_per_cm": [3766], "bonded_neighbours_Å": {"O111": "H120 0.97, Si81 1.63", "H120": "O111 0.97"}, "bader_charges_e": {"O111": -1.48, "H120": 0.68}, "gap_eV": {"r²SCAN+rVV10": 6.71, "HSE06-D3(BJ)": 7.76}, "band_edges_from_the_vacuum_eV": {"r²SCAN+rVV10": {"highest_filled": -8.31, "lowest_empty": -1.6}, "HSE06-D3(BJ)": {"highest_filled": -9.2, "lowest_empty": -1.44}}, "dipole_e_Å": -0.1}, {"state": "the leaving gas", "is": "a molecule of SiCH₃ClF₂", "lengths_Å": {"Si112–Cl119": 2.03}, "stiff_vibrations_per_cm": [1438, 1441, 3036, 3124, 3127], "bonded_neighbours_Å": {"Si112": "F118 1.58, F117 1.58, C113 1.83, Cl119 2.03", "Cl119": "Si112 2.03"}, "bader_charges_e": {"Si112": 3.09, "Cl119": -0.76}, "homo_lumo_gap_eV": {"r²SCAN+rVV10": 8.23, "HSE06-D3(BJ)": 8.6}}]}, "structures": {"about": "Positions in Å of the reacting groups and the atoms that hold them, with the vacuum along +z. The minima and saddles are r²SCAN+rVV10's. The slab is periodic in its plane, so two bonded atoms may be printed a cell apart.", "the path's start": "Si81 5.09 12.30 12.80; O111 4.89 11.70 14.30; Si112 3.98 11.86 15.64; C113 3.16 10.33 16.18; H114 3.77 9.82 16.93; H115 2.18 10.56 16.63; H116 3.00 9.66 15.34; F117 4.92 12.46 16.76; F118 2.93 13.05 15.37; Cl119 6.73 9.70 16.29; H120 6.66 10.51 15.30", "saddle 1": "Si81 5.12 12.33 12.70; O111 5.06 11.59 14.22; Si112 4.19 11.49 15.77; C113 3.15 10.04 16.20; H114 3.52 9.58 17.12; H115 2.10 10.33 16.32; H116 3.22 9.30 15.41; F117 4.75 12.50 16.84; F118 3.03 12.51 15.15; Cl119 6.21 10.14 16.08; H120 5.87 11.00 14.52", "saddle 2": "Si81 5.08 12.33 12.70; O111 4.99 11.59 14.21; Si112 4.11 11.67 15.98; C113 3.15 10.12 16.16; H114 3.45 9.61 17.08; H115 2.07 10.31 16.20; H116 3.35 9.44 15.33; F117 4.04 12.68 17.22; F118 3.06 12.64 15.10; Cl119 6.11 11.02 16.56; H120 5.82 11.13 14.47", "the path's end": "Si81 5.02 12.26 12.73; O111 4.74 11.45 14.13; Si112 3.55 12.87 16.84; C113 3.32 11.09 17.16; H114 3.62 10.84 18.18; H115 2.26 10.83 17.04; H116 3.90 10.48 16.47; F117 2.76 13.73 17.90; F118 2.88 13.28 15.44; Cl119 5.46 13.51 16.81; H120 4.97 10.51 14.12"}, "run_times": ["relaxations with the learned potential PET-MAD and D3(BJ) (118 atoms): 128 s on 8 vCPUs (AMD EPYC).", "search for the step's paths with the learned potential PET-MAD and D3(BJ) (120 atoms): 4,640 s on 16 vCPUs (AMD EPYC).", "starts for a second search with the learned potential PET-MAD and D3(BJ) (120 atoms): 462 s on 8 vCPUs (AMD EPYC).", "searches for saddles and their ends with a learned potential, and not DFT (120 atoms): 104 s on one shared H100.", "single points on a second search's paths with the learned potential PET-MAD and D3(BJ) (120 atoms): 73 s on 4 vCPUs (Intel Xeon).", "search for the lowest product with the learned potential PET-MAD and D3(BJ) (120 atoms): 519 s on 16 vCPUs (AMD EPYC).", "first guesses at the step's saddles with the learned potential PET-MAD and D3(BJ) (120 atoms): 410 s on 16 vCPUs (Intel Xeon).", "relaxations with a learned potential, and not DFT (112 atoms): 30 s on one shared H100.", "checks of the proposed structures with the learned potential PET-MAD and D3(BJ) (120 atoms): 39 s on 8 vCPUs (Intel Xeon).", "search for adsorbed complexes with the learned potential PET-MAD and D3(BJ), 2 runs (120 atoms): 556 to 837 s each on 16 vCPUs (AMD EPYC).", "single points of a molecule or a capped cluster in HSE06-D3(BJ), ωB97M-V, r²SCAN+rVV10, in a triple-zeta basis, in PySCF, 8 runs (2 to 14 atoms): 6 to 103 s each on 8 vCPUs (AMD EPYC, Intel Xeon).", "CCSD(T) of a molecule or a capped cluster in a triple-zeta basis, with MP2 in a quadruple-zeta one, in PySCF, 4 runs (2 to 12 atoms): 8 to 76 s each on 8 vCPUs (AMD EPYC).", "CCSD(T) of a molecule or a capped cluster in a triple-zeta basis, with MP2 in a quadruple-zeta one, in PySCF, 4 runs (14 atoms): 168 to 208 s each on 16 vCPUs (AMD EPYC, Intel Xeon)."]}